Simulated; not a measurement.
{"formula": "Ti3GaB4", "space_group": "Pmmm", "property": "orbital make-up of the electronic states", "method": {"name": "r²SCAN, with Löwdin's projections of the states", "program": "our DFT code", "known_error": "In our tests on 61 crystals, our DFT code and VASP agreed within 0.05 eV on a centre and 1 point on a share nine times in ten, but another choice of orbitals often changes a share by 10 to 60% of itself, and typically moves a centre by 0.1 eV, or by 0.3 for an early metal's d and 0.7 for a metal's p."}, "notes": ["Our DFT code projects the states on free atoms' orbitals, made orthogonal by Löwdin's method, and our own script averages over energy, so counts and shares are approximate.", "A shell's centre is the mean energy of the middle 80% of its filled states, over all its element's atoms, and its marks are the means around their 10% and 90% points. Its count includes its share of the bonds, so a formally empty shell has one too.", "Energies are from the Fermi level, and states are counted down to −17 eV. A shell may have gaps between its marks, so its centre is a mean and needn't be a level. Weight in a distant band can pull a mark far out, and the centre too.", "Densities of states are of both spins, and are converged to about 5%, except beside narrow peaks and in dips. Those at the Fermi level are averaged over about 0.1 eV, so beside a steep edge they take in its tail.", "The rest of the states lies in shells that aren't named, such as most elements' outer s, or in no orbital, as between the atoms. Most metals' empty p shells aren't projected on, so their neighbours' counts and shares take in part of that weight."], "values": {"filled_shells": {"Ti 3d": {"electrons_per_atom": 2.9, "centre_eV": -2.84, "lower_mark_eV": -7.3, "upper_mark_eV": -0.7}, "Ga 4s": {"electrons_per_atom": 1.0, "centre_eV": -8.11, "lower_mark_eV": -10.6, "upper_mark_eV": -5.0}, "Ga 4p": {"electrons_per_atom": 2.3, "centre_eV": -4.04, "lower_mark_eV": -8.8, "upper_mark_eV": -1.8}, "B 2p": {"electrons_per_atom": 2.6, "centre_eV": -5.03, "lower_mark_eV": -9.6, "upper_mark_eV": -2.3}}, "states_at_the_fermi_level_per_eV_per_atom": 0.29, "mean_states_per_eV_per_atom_in_ranges_from_the_fermi_level": {"−1.5 to 0 eV": 0.23, "−0.3 to 0 eV": 0.23, "0 to 0.3 eV": 0.48, "0 to 1.5 eV": 0.5}, "shares_at_the_fermi_level_percent": {"Ti 3d": 79, "B 2p": 10, "Ga 4p": 7, "the rest": 4}, "states_at_the_fermi_level_per_eV_per_atom_of_its_element": {"Ti 3d": 0.61, "Ga 4s": 0.01, "Ga 4p": 0.15, "B 2p": 0.06}}, "structure": {"cell": {"a": 3.029, "b": 3.3, "c": 8.134}, "sites": [["Ti", "1a", 0, 0, 0], ["Ti", "2s", 0.5, 0, 0.3084], ["Ga", "1g", 0, 0.5, 0.5], ["B", "2r", 0, 0.5, 0.2154], ["B", "2t", 0.5, 0.5, 0.1094]], "relaxed_in": "r²SCAN", "starting_structure": "a calculated one from the Open Quantum Materials Database"}, "ground_state": {"method": "r²SCAN", "program": "our DFT code", "energy_above_hull_meV_per_atom": 67, "magnetic_order": "none"}, "notes_on_the_results": {"notes": ["Within 1.5 eV of the Fermi level the density of states, per eV and atom and averaged over about 0.1 eV, is highest (0.69) at +0.35 eV. It stays above half of that from +0.08 to +1.03 eV. Within 1.5 eV of the Fermi level it is lowest (0.18) at −0.95 eV."]}, "run_times": {"this_property": ["Our DFT code, r²SCAN single point with density of states (8 atoms, 660 k-points, 3,520-point k-mesh for the density of states): 14 s on 16 vCPUs (AMD EPYC)."]}}